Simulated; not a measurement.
{"material": "amorphous HfSiO₄", "defect": "interstitial H", "method": "These results are calculated by density functional theory, in the hybrid HSE06 unless a key names another functional. The film is modelled by 6 periodic cells, with no surface, which were chosen from 8 for a low energy, a wide gap and few dangling bonds. First the learned potential PET-MAD-S 1.6 quenched them from the melt at about 70 K/ps, with springs to keep hot anions from pairing. r²SCAN then aged each by keeping whichever of over 100 local disturbances lowered it, and r²SCAN+rVV10 relaxed it to zero stress. Plain r²SCAN then relaxed its atoms once more. Each site is a random hollow of a cell. The film only relaxes about the defect, and isn't melted or annealed with it, so an impurity that was there during growth may be bonded otherwise. The search can move the defect by a bond or more, and to another place at each charge. Our plane-wave PAW DFT code relaxed each charge at fixed volume and spin, first in r²SCAN (500 eV) from distorted starts and from the neighbouring charges' structures, and then in HSE06 (450 eV) from the best of those, at Γ. Spin–orbit coupling and zero-point motion are left out. Charged cells have Kumagai and Oba's correction, and vertical levels that of Gake et al., both in our own code, with the film's dielectric constants from perturbation theory in r²SCAN, at Γ in one to three of its cells.", "known_error": "In our tests, mostly on vacancies, H and main-group guests in oxides and nitrides, a site's thermodynamic level in HSE06 moved by 0.05 eV in VASP at the same structures (root mean square), by 0.2 in a cell four times as large, and by 0.2 with 60% more starts, which moved a mean of six sites by 0.1. Most hardly moved, and a few by 1 eV or more. Those starts moved HSE06's vertical levels by 0.4 eV, and formation energies in both HSE06 and r²SCAN by 0.2, apart from two sites in Si₃N₄. Where we compared them, HSE06's gaps of such cells lay from about 1.5 eV under measured ones (SiO₂ and AlN) to about 1 over (Nb₂O₅), so whether a level near an edge is in a real film's gap isn't settled.", "check_against_measurements": "In HSE06, eleven vertical levels in amorphous oxides were 0.9 eV from measured absorption, photoemission and detrapping energies (root mean square), which misses our bar of 0.6, though an absorption also has the attraction that these leave out. The error in a change was 1.2 eV, against 2.1 for predicting none. HSE06's thermodynamic levels in two silicate glasses failed against redox potentials in melts: under 80% of pairs were in order, and changes were worse than predicting none. A melt compensates each charge and these cells don't, and the errors follow the defect's charge, by about 1 eV for each unit.", "definitions": "A level is the Fermi level at which two relaxed charges are equal in energy, whatever barrier lies between them. A vertical level keeps the atoms of its first charge, and has no attraction between electron and hole. Each method's edges are its own highest filled and lowest empty levels of the same cell with nothing added. They can be tail states, and they and the film's own traps can lie on the miscoordinated atoms that a fast quench leaves. U is the level at which a charge gains an electron less that at which it loses one. It is given only at sites where every carrier is on or beside the defect, so its mean needn't be the difference of the mean levels. A carrier counts as spread if under about half of it lies in a sphere of 15 atoms' volume. So small a cell can't hold a shallow, hydrogen-like state. A state with no unpaired electron is spin-restricted. Each method has its own state of each charge, which is the lowest that it found, except that one with a spread carrier has to be 0.7 eV lower to count, and one with a carrier trapped elsewhere 0.5 eV. Charges that weren't tried can be lower, as the film itself can trap further carriers. A bond is any contact within 0.45 Å of the covalent radii's sum that no third atom bridges at over 80°. Formation energies have the Fermi level at the method's own valence edge, and exchange atoms with H₂ molecules. They leave out what the glass itself gained, where undoing the defect shows a gain. An atom's spin or share is that in its Voronoi cell.", "charges_tried": ["+1", "0", "−1"], "site": "4 of 12", "place_angstrom": [2.55, 0.88, 10.14], "the_host_cells_atoms_by_number_of_bonds_in_r2scan": {"Hf": {"5": 4, "6": 9, "7": 5}, "O": {"2": 37, "3": 33, "4": 2}, "Si": {"4": 18}}, "structure_before_relaxing_made_from_the_r2scan_host": {"lattice_angstrom": [[11.671, 0.136, -0.065], [0.136, 11.793, 0.113], [-0.066, 0.114, 11.023]], "positions_angstrom": {"Hf1": [11.41, 11.2, 8.56], "Hf2": [4.65, 9.94, 5.41], "Hf3": [6.62, 8.73, 2.95], "Hf4": [5.67, 0.86, 3.98], "Hf5": [9.27, 8.8, 1.05], "Hf6": [10.23, 3.2, 1.16], "Hf7": [3.83, 8.27, 1.97], "Hf8": [5.29, 6.45, 5.55], "Hf9": [5.61, 5.52, 9.22], "Hf10": [6.31, 8.98, 8.08], "Hf11": [10.28, 2.3, 8.36], "Hf12": [6.39, 11.01, 0.47], "Hf13": [8.24, 10.66, 5.15], "Hf14": [5.71, 2.35, 0.66], "Hf15": [7.97, 11.83, 8.65], "Hf16": [9.15, 7.39, 5.7], "Hf17": [7.79, 4.68, 6.71], "Hf18": [9.25, 2.15, 4.93], "O19": [7.54, 10.64, 6.95], "O20": [0.67, 1.09, 8.43], "O21": [11.48, 3.58, 7.49], "O22": [1.17, 6.86, 9.68], "O23": [1.81, 2.32, 6.34], "O24": [0.93, 4.69, 5.54], "O25": [10.71, 7.82, 8.32], "O26": [3.38, 10.98, 4.02], "O27": [9.76, 3.53, 10.1], "O28": [8.96, 8.13, 10.3], "O29": [9.8, 1.26, 1.34], "O30": [9.29, 5.88, 3.7], "O31": [0.27, 10.84, 6.74], "O32": [4.72, 10.29, 7.57], "O33": [9.98, 5.2, 1.3], "O34": [6.14, 0.87, 2.03], "O35": [3.28, 0.73, 7.89], "O36": [2.2, 9.01, 2.75], "O37": [5.1, 0.8, 10.74], "O38": [0.75, 9.47, 9.25], "O39": [7.55, 3.04, 0.27], "O40": [1.28, 7.79, 7.23], "O41": [2.63, 3.85, 2.88], "O42": [7.49, 4.55, 8.91], "O43": [5.82, 8.44, 6.19], "O44": [0.48, 3.04, 1.47], "O45": [7.77, 3.82, 4.8], "O46": [8.24, 8.19, 7.69], "O47": [6.71, 10.28, 9.63], "O48": [8.19, 11.91, 10.83], "O49": [2.85, 3.02, 0.34], "O50": [10.01, 11.86, 4.85], "O51": [3.21, 7.4, 0.32], "O52": [4.95, 3.49, 9.88], "O53": [6.02, 0.78, 8.04], "O54": [11.15, 2.63, 5.03], "O55": [9.58, 10.19, 8.83], "O56": [1.72, 5.28, 0.78], "O57": [2.62, 9.2, 5.48], "O58": [9.0, 2.96, 6.75], "O59": [11.02, 7.04, 5.2], "O60": [4.76, 8.36, 3.94], "O61": [8.16, 2.05, 8.95], "O62": [5.77, 5.23, 7.15], "O63": [3.35, 5.34, 9.81], "O64": [4.64, 2.51, 4.15], "O65": [10.49, 0.72, 9.95], "O66": [5.55, 7.44, 8.97], "O67": [5.17, 9.63, 1.46], "O68": [9.67, 0.57, 7.51], "O69": [6.45, 5.68, 0.0], "O70": [5.45, 6.95, 2.13], "O71": [7.2, 4.95, 2.42], "O72": [1.85, 6.92, 4.72], "O73": [10.32, 10.45, 0.78], "O74": [4.59, 5.15, 4.21], "O75": [0.56, 10.4, 4.23], "O76": [7.75, 9.99, 1.79], "O77": [9.26, 3.27, 3.03], "O78": [0.17, 5.55, 3.18], "O79": [9.28, 5.81, 6.89], "O80": [6.27, 10.54, 4.17], "O81": [7.31, 6.32, 5.37], "O82": [7.77, 7.42, 1.72], "O83": [2.49, 3.04, 8.75], "O84": [10.49, 7.73, 2.14], "O85": [10.0, 9.55, 5.61], "O86": [8.04, 8.71, 4.37], "O87": [7.51, 0.94, 4.7], "O88": [4.97, 3.69, 1.9], "O89": [4.8, 0.22, 5.76], "O90": [3.67, 6.99, 6.59], "Si91": [9.37, 8.56, 8.81], "Si92": [6.72, 6.18, 1.47], "Si93": [3.33, 3.66, 9.94], "Si94": [0.61, 7.98, 8.66], "Si95": [10.43, 6.18, 2.49], "Si96": [9.82, 11.92, 0.34], "Si97": [11.12, 10.73, 5.34], "Si98": [4.7, 0.16, 7.4], "Si99": [4.22, 3.85, 3.33], "Si100": [2.11, 9.98, 4.02], "Si101": [0.49, 3.26, 6.1], "Si102": [2.05, 1.76, 7.84], "Si103": [0.53, 5.99, 4.7], "Si104": [2.3, 6.34, 10.68], "Si105": [8.12, 3.38, 9.85], "Si106": [1.89, 3.8, 1.45], "Si107": [8.33, 4.56, 3.47], "Si108": [2.34, 7.66, 6.06], "H109": [2.55, 0.88, 10.14]}}, "gap_in_hse06_ev": 5.93, "gap_in_r2scan_ev": 4.77, "levels": [{"charges": "+1/0", "above_valence_edge_in_hse06_ev": 5.39, "below_conduction_edge_in_hse06_ev": 0.54, "above_valence_edge_in_r2scan_ev": 4.54, "notes_on_hse06": ["Here the spin changes on the atoms beside the H, and hardly on the H itself."]}, {"charges": "0/−1", "above_valence_edge_in_hse06_ev": 3.25, "below_conduction_edge_in_hse06_ev": 2.69, "above_valence_edge_in_r2scan_ev": 2.31, "notes_on_hse06": ["Here the spin changes on the atoms beside the H, and hardly on the H itself."]}, {"charges": "+1/−1", "above_valence_edge_in_hse06_ev": 4.32, "below_conduction_edge_in_hse06_ev": 1.62, "above_valence_edge_in_r2scan_ev": 3.42}], "vertical_levels": [{"from_charge": "0", "to_charge": "+1", "above_valence_edge_in_hse06_ev": 3.34, "below_conduction_edge_in_hse06_ev": 2.6}, {"from_charge": "−1", "to_charge": "0", "above_valence_edge_in_hse06_ev": 0.42, "below_conduction_edge_in_hse06_ev": 5.51}], "u_by_charge_in_hse06_ev": {"0": -2.14}, "states_in_hse06": [{"charge": "+1", "unpaired_electrons": 0, "carriers": "on or beside the defect", "lowest_of_the_charges_tried_at_fermi_levels": "below 4.32 eV", "formation_energy_in_hse06_ev": -3.96, "formation_energy_in_r2scan_ev": -3.06, "correction_included_in_hse06_ev": 0.19, "bonds_of_the_added_H": "O at 0.99 Å", "unpaired_electrons_tried_in_either_method": [0], "starts": {"HSE06": 1, "r²SCAN": 23}, "largest_force_ev_per_angstrom": 0.034, "relaxed_positions_of_atoms_that_moved_over_0.15_angstrom": {"Hf14": [5.59, 2.46, 0.67], "O34": [5.91, 0.82, 1.9], "O37": [5.13, 0.83, 10.56], "O49": [3.01, 3.0, 0.37], "O53": [5.91, 0.75, 8.14], "H109": [5.28, 0.92, 9.58]}}, {"charge": "0", "unpaired_electrons": 1, "carriers": "on or beside the defect", "formation_energy_in_hse06_ev": 1.43, "formation_energy_in_r2scan_ev": 1.48, "bonds_of_the_added_H": "O at 0.96 Å", "atoms_with_most_spin": [{"atom": "Hf12", "spin": 0.38, "from_the_added_atom_angstrom": 2.9, "bonds": "O at 2.11, O at 2.12, O at 2.14, O at 2.17, O at 2.17, O at 2.23 Å"}, {"atom": "Hf14", "spin": 0.25, "from_the_added_atom_angstrom": 2.8, "bonds": "O at 1.97, O at 2.01, O at 2.10, O at 2.15, O at 2.19, O at 2.69 Å"}], "other_minima": [{"uncorrected_energy_over_this_in_hse06_ev": -0.38, "unpaired_electrons": 1, "carriers": "some trapped elsewhere in the film"}], "unpaired_electrons_tried_in_either_method": [1], "starts": {"HSE06": 2, "r²SCAN": 31}, "largest_force_ev_per_angstrom": 0.024, "relaxed_positions_of_atoms_that_moved_over_0.15_angstrom": {"Hf14": [5.52, 2.23, 0.57], "O34": [5.92, 0.76, 2.01], "O37": [4.51, 0.57, 10.82], "O39": [7.35, 2.97, 0.22], "O88": [5.08, 3.54, 1.97], "H109": [3.59, 0.32, 10.9]}}, {"charge": "−1", "unpaired_electrons": 0, "lowest_of_the_charges_tried_at_fermi_levels": "above 4.32 eV", "formation_energy_in_hse06_ev": 4.68, "formation_energy_in_r2scan_ev": 3.79, "correction_included_in_hse06_ev": 0.17, "bonds_of_the_added_H": "Hf at 1.94, Hf at 2.16 Å", "other_minima": [{"uncorrected_energy_over_this_in_hse06_ev": 0.19, "unpaired_electrons": 0}], "unpaired_electrons_tried_in_either_method": [0], "starts": {"HSE06": 2, "r²SCAN": 17}, "largest_force_ev_per_angstrom": 0.022, "relaxed_positions_of_atoms_that_moved_over_0.15_angstrom": {"Hf2": [4.59, 10.12, 5.25], "Hf4": [5.73, 1.25, 4.05], "Hf8": [5.25, 6.36, 5.76], "Hf10": [6.27, 8.95, 7.89], "Hf12": [6.52, 10.83, 0.27], "Hf14": [5.9, 2.47, 1.12], "O23": [1.9, 2.43, 6.42], "O26": [3.14, 11.04, 4.12], "O34": [6.94, 1.96, 2.67], "O37": [5.53, 0.87, 11.17], "O39": [7.72, 3.14, 0.35], "O43": [5.64, 8.43, 6.05], "O47": [6.69, 10.23, 9.45], "O48": [8.32, 11.74, 10.67], "O52": [5.02, 3.49, 10.08], "O54": [11.18, 2.5, 5.19], "O60": [4.7, 8.72, 3.72], "O62": [5.76, 5.06, 7.22], "O64": [4.63, 2.83, 4.35], "O66": [5.62, 7.35, 8.79], "O67": [5.2, 9.61, 1.23], "O74": [4.46, 5.39, 4.24], "O75": [0.45, 10.19, 4.17], "O80": [6.29, 10.75, 4.08], "O83": [2.58, 2.95, 8.89], "O87": [7.56, 0.96, 5.07], "O88": [4.87, 3.96, 1.96], "O90": [3.57, 6.9, 6.69], "Si93": [3.41, 3.6, 10.08], "Si99": [4.13, 4.04, 3.4], "H109": [4.66, 1.29, 13.41]}}]}